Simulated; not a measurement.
{"formula": "Ca2AlTaO6", "space_group": "P2_1/c", "property": "relaxed structure and ground state", "method": {"name": "r²SCAN+rVV10", "program": "dft", "spin_orbit_shift_from": {"band gap": "r²SCAN+rVV10+SOC", "formation energy": "r²SCAN+rVV10+SOC"}, "in_general": "The crystal is relaxed with density functional theory in a plane-wave PAW code, using r²SCAN+rVV10, with spin. That is r²SCAN, a meta-GGA functional, with the nonlocal rVV10 term for dispersion forces. DFT starts from a learned potential's guess (PET-MAD or PET-OMat) where that lies near the starting structure, and from the starting structure too where the guess goes far. A few collinear magnetic orders are tried wherever a moment survives, and the relaxation keeps the starting symmetry unless such an order lowers it. All this is at 0 K, for perfectly ordered crystals, without zero-point energy, spin–orbit coupling or a Hubbard U."}, "structure": {"cell": {"a": 5.349, "b": 5.409, "c": 9.276, "beta": 125.07}, "sites": [["Ca", "4e", 0.2415, 0.036, 0.749], ["Al", "2a", 0, 0, 0], ["Ta", "2d", 0.5, 0, 0.5], ["O", "4e", 0.1696, 0.2171, 0.4625], ["O", "4e", 0.245, 0.7084, 0.4619], ["O", "4e", 0.3174, 0.0162, 0.245]], "relaxed_in": "r²SCAN+rVV10", "starting_structure": "a calculated one from the Open Quantum Materials Database", "before_relaxation": {"space_group": "P2_1/c", "cell": {"a": 5.363, "b": 5.422, "c": 9.299, "beta": 125.05}, "sites": [["Ca", "4e", 0.2402, 0.0368, 0.7486], ["Al", "2a", 0, 0, 0], ["Ta", "2d", 0.5, 0, 0.5], ["O", "4e", 0.1678, 0.2178, 0.4607], ["O", "4e", 0.2423, 0.7085, 0.4599], ["O", "4e", 0.3206, 0.0173, 0.2447]]}}, "values": {"volume_Å3_per_atom": 10.98, "density_g_per_cm3": 5.81, "formation_energy_eV_per_atom": -3.427, "cohesive_energy_eV_per_atom": 6.79, "band_gap_eV": 4.78, "least_direct_gap_eV": 4.87, "formation_energy_with_spin_orbit_eV_per_atom": -3.426, "band_gap_with_spin_orbit_eV": 4.69, "magnetic_order": "none"}, "notes_on_the_results": {"notes": ["Relaxed Ca₂AlTaO₆: space group P2_1/c, 20 atoms in the primitive cell, 10.98 Å³ per atom, 5.81 g/cm³", "Neighbours: Ca has 10 O (8 at 2.34 to 2.67 and 2 at 3.02 to 3.04 Å) [2 more O at 3.21 to 3.22 Å]. Al has 6 O (2 at 1.90 and 4 at 1.91 Å) [AlO₆ octahedron]. Ta has 6 O at 1.98 Å [TaO₆ octahedron]. O1 has 1 Al at 1.91 Å, 1 Ta at 1.98 Å (Al–O–Ta 156°) and 3 Ca (1 at 2.37, 1 at 2.59 and 1 at 2.64 Å). O2 has 1 Al at 1.91 Å, 1 Ta at 1.98 Å (Al–O–Ta 156°) and 3 Ca (1 at 2.37, 1 at 2.58 and 1 at 2.67 Å). O3 has 1 Al at 1.90 Å, 1 Ta at 1.98 Å (Al–O–Ta 156°) and 4 Ca (2 at 2.34 to 2.46 and 2 at 3.02 to 3.04 Å). The shortest Ca–Al distance is 3.14 Å, Ca–Ta 3.15 Å, Ca–Ca 3.75 Å and Al–Ta 3.80 Å.", "Formation energy: −3.427 eV per atom, from fcc Ca (space group Fm-3m), fcc Al (space group Fm-3m), bcc Ta (space group Im-3m) and O₂ molecules.", "Magnetism: no moments survive from a start with parallel spins.", "Band gap (r²SCAN+rVV10): 4.78 eV, indirect, from a point near k = (0.4, 0.39, −0.4) to Γ. The least direct gap is 4.87 eV, at Γ. Here k is in the reciprocal axes of the conventional cell.", "Band gap in r²SCAN+rVV10, with spin–orbit coupling: 4.69 eV, against 4.78 eV without it. With it the least direct gap is 4.78 eV.", "In r²SCAN+rVV10 the coupling raises the formation energy by 0.001 eV per atom, to −3.426."]}, "run_times": {"this_calculation": ["r²SCAN+rVV10 single point, 2 runs (20 atoms, 36 k-points): 13 s and 21 s (spin-polarised) on 4 vCPUs (Intel Xeon).", "r²SCAN+rVV10 single point (20 atoms, 200 k-points): 10 s on 16 vCPUs (Intel Xeon).", "r²SCAN+rVV10 relaxation (20 atoms, 36 k-points, 5 steps): 6 s on 16 vCPUs (AMD EPYC).", "r²SCAN+rVV10 single point with band energies, 2 runs (20 atoms, 36 k-points): 5 s (bands at 25 k-points) and 7 s (bands at 97 k-points) on 16 vCPUs (AMD EPYC).", "r²SCAN+rVV10+SOC single point with band energies (20 atoms, 36 k-points, bands at 14 k-points): 12 s on 16 vCPUs (AMD EPYC).", "Together these used 13 vCPU-minutes."]}}